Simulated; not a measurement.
{"formula": "TmSb", "space_group": "Fm-3m", "property": "Bader charges", "method": {"name": "r²SCAN+rVV10, with Bader's analysis of the density", "program": "our DFT code", "known_error": "In our tests on ten compounds of lanthanides with 4f in the core, our DFT code's charge on the lanthanide was 0.03 to 0.08 e higher than VASP's, and no other element's differed by more."}, "notes": ["A Bader charge is not an oxidation state: in a salt it's usually smaller, and in an alloy it also counts how the atoms share the space.", "Our own script averages the atoms' charges, and gives any maximum of the density on a bond between two like atoms of a non-metal or metalloid to those atoms.", "Electrons between the atoms, as in an electride, count as an atom's unless the density has a maximum there.", "The values leave out spin–orbit coupling.", "The remaining notes are on the crystal's structure and ground state.", "Tm is calculated as trivalent, with its 4f electrons held in the core, so their moment and levels are left out. Its PAW file is pslibrary's, regenerated with an added f projector that was set by agreement with VASP.", "The ground state's values with spin–orbit coupling are our DFT code's without it, plus the changes that VASP finds in r²SCAN, since our DFT code can't add it with our PAW files that hold 4f electrons in the core."], "structure": {"cell": {"a": 6.083}, "sites": [["Tm", "4a", 0, 0, 0], ["Sb", "4b", 0.5, 0.5, 0.5]], "relaxed_in": "r²SCAN+rVV10", "starting_structure": "a measured one from the Crystallography Open Database"}, "values": {"mean_charges_e": {"Tm": 1.67, "Sb": -1.67}, "mean_basin_volumes_Å3": {"Tm": 16.8, "Sb": 39.5}}, "ground_state": {"method": "r²SCAN+rVV10", "program": "our DFT code", "energy_above_hull_meV_per_atom": 0, "magnetic_order_without_4f_moments": "none"}, "run_times": {"this_property": ["Our DFT code, r²SCAN+rVV10 single point with Bader charges (2 atoms, 16×16×16 k-mesh): 5 s on 4 vCPUs (AMD EPYC)."]}}